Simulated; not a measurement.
{"formula": "Rb2NaI3", "space_group": "Immm", "property": "spin–orbit splittings at the band edges", "method": {"name": "r²SCAN with spin–orbit coupling", "program": "dft", "known_error": "In our tests on 11 semiconductors with no atom heavier than tellurium, r²SCAN's split-off energies were typically 5% under the measured ones (in Carrier and Wei, arXiv:cond-mat/0403409), while its gaps are usually too narrow, and its spin splittings have had only one test against measurement (Sakano et al., arXiv:1205.3005)."}, "notes": ["The bands, and so the gap, were made self-consistent with spin–orbit coupling, with no atom moved.", "The crystal has an inversion, which with time reversal keeps every level twofold, so no band's spins are split.", "The remaining notes are on the crystal's structure and ground state.", "The gap of a halide in r²SCAN+rVV10 is typically 25 to 35% too narrow, by our tests.", "With spin–orbit coupling a gap in r²SCAN+rVV10 is usually too narrow, so it needn't be nearer the real one than the gap without."], "values": {"r²SCAN_gap_without_the_coupling_eV": 4.27, "r²SCAN_gap_with_the_coupling_eV": 3.99, "valence_top_at": "Γ", "conduction_bottom_at": "Γ", "valence_spin_splitting_meV": 0, "valence_spin_splitting_coefficient_α_eV_Å": 0, "conduction_spin_splitting_meV": 0, "conduction_spin_splitting_coefficient_α_eV_Å": 0}, "structure": {"cell": {"a": 4.866, "b": 7.101, "c": 15.023}, "sites": [["Rb", "4i", 0, 0, 0.3272], ["Na", "2a", 0, 0, 0], ["I", "2d", 0.5, 0, 0.5], ["I", "4j", 0.5, 0, 0.1453]], "relaxed_in": "r²SCAN+rVV10", "starting_structure": "a calculated one from the Alexandria database"}, "ground_state": {"method": "r²SCAN+rVV10", "program": "dft", "energy_above_hull_meV_per_atom": 28, "magnetic_order": "none"}, "notes_on_the_results": {"notes": ["Without the coupling, the valence edge at Γ has three levels within 120 meV. With it, the second pair of levels there lies 63 meV lower than the first, and the third 525 meV lower. The closest fit to one threefold level has a split-off energy of 487 meV. That doesn't count as a value, since without the coupling another level lies 374 meV lower, and the coupling here may be strong enough to mingle the two.", "Without the coupling, the conduction edge isn't a threefold level that lies clear of the other bands, so it gets no split-off energy."]}, "run_times": {"this_property": ["r²SCAN single point, 2 runs (6 atoms): 6 s (48 k-points) and 19 s (144 k-points) on 4 vCPUs (Intel Xeon).", "r²SCAN single point with band energies, 2 runs (6 atoms, 48 k-points): 8 s (bands at 4 k-points) and 13 s (bands at 42 k-points) on 4 vCPUs (Intel Xeon).", "r²SCAN+SOC single point with band energies (6 atoms, 48 k-points, with a search for the band edges over many further k-points): 16 s on 16 vCPUs (Intel Xeon).", "Together these used 7.3 vCPU-minutes."]}}